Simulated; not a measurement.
{"formula": "Zn2SnO4", "space_group": "P4_122", "property": "a dopant's or impurity's charge states, levels and formation energy", "of": {"defect": "W on Sn's site"}, "series": ["Guests on Sn's site in Zn2SnO4 (P4_122)", "W on Sn's site in different crystals"], "results": {"r²SCAN": {"method": {"name": "r²SCAN supercell at one k-point, searched from several starting structures in PBEsol, corrected for its size, and set against HSE06's band edges, with the energies of the states that are stable or nearly so from a larger supercell of 280 atoms", "program": "VASP 6.6.1 for the supercells and the alignment of the band edges, and our DFT code for the host's permittivities, gap in HSE06 and competing phases, with our own scripts for the search, the relaxations and the size correction", "known_error": "As it's run here, against 33 measured levels of 4d and 5d metals on a site (21 in Si or Ge), this method was 0.18 eV off on average, or 14% of the gap (35% at worst), and mostly too high, where guessing mid-gap is 26% off. Any that it didn't find in the gap (5) count as at its edge. That passed our mark. The tests of the method as it's run here weren't blind: the calculation, and our rules for which values count, were refined after results on those cases had been seen, though nothing was fitted to them. Formation energies were checked only for 8 interstitial 3d metals in Si, and were 0.43 eV (16%) from measured ones on average, and mostly too low.", "formation_energies": "They are VASP's, all lowered by 0.37 eV, which is our DFT code's difference from it on single points at a charge of +2, each with its own elements. That is because VASP's PAW files here are lighter. At a charge of +1 the shifted energy still lies about 0.14 eV below our DFT code's. The codes' difference can change with the guest's valence and bonds, so at another charge most of that shift may not apply."}, "values": {"host_band_gap_in_HSE06_eV": 3.27, "stable_charges": [2, 1, 0], "further_charges_may_be_stable": true, "transition_levels": [{"charges": "+2/+1", "rests_on": "the carrier's orbital in the distorted cell without it, which avoids self-interaction", "above_valence_band_eV": 2.27, "below_conduction_band_eV": 1.0, "kind": "electron localised at the defect"}, {"charges": "+1/0", "above_valence_band_eV": null, "below_conduction_band_eV": null}], "formation_energy_with_fermi_level_at_valence_band_top_eV": {"+2": -4.64, "+1": -2.37, "0": null}, "formation_energy_with_fermi_level_in_mid_gap_eV": -1.37, "growth_for_these_energies": {"favours_the_defect": "most", "chemical_potentials_from_elements_at_0_K_eV": {"W": -1.16, "Sn": 0.0}, "in_equilibrium_with": ["the phases into which the crystal would decompose, in its place", "elemental Sn", "solid ZnO from the Materials Project", "solid SnO₂ from the Materials Project", "solid ZnWO₄ from the Materials Project"]}, "unpaired_electrons": {"+2": 0, "+1": 1}, "capture_of_a_carrier": {"charge_before": 1, "captures": "hole", "zero_phonon_line_eV": 2.27, "relaxation_energy_eV": 0.8, "mean_phonon_energy_meV": 69, "huang_rhys_factor": 11.4, "classical_barrier_to_nonradiative_capture_eV": 0.69, "emission_peak_if_radiative_eV": 1.48, "emission_width_at_300_K_eV": 0.59}}, "bader_charges": {"method": "Bader's partition of r²SCAN's density in our DFT code, on VASP's structures and spins, in units of e. They are usually much smaller than formal charges.", "by_the_cell's_charge": {"+2": {"guest": 3.11, "atom_that_it_replaces": 2.53, "nearest_neighbours": [{"element": "O", "count": 6, "mean_charge": -1.22, "in_the_perfect_crystal": -1.31}]}}}, "second_code": {"method": "Our DFT code repeated the stable states in r²SCAN as single points on VASP's structures and spins, with its own PAW files and its own energies of the elements. It then searched each for a lower electronic state, with the spin free and the atoms held. The structures, the band edges, any change in a larger supercell and any hydrogen-like estimate are taken from the first calculation, so those aren't checked. For a localised carrier only the closed shell at its structure was repeated, since its energy is taken from that.", "levels_above_valence_band": {"(+2/+1)": {"VASP_eV": 2.27, "dft_eV": 2.41, "difference_as_percent_of_the_gap": 4.2}}, "formation_energy_from_the_elements_in_mid_gap": {"dft_eV": -2.53, "difference_as_percent": -17.3}, "search_by_charge": {"+2": "It found no state more than 0.05 eV lower."}}}, "HSE06": {"method": {"name": "HSE06 supercell at one k-point, with the atoms relaxed from where r²SCAN left them after a search in PBEsol, and corrected for its size, with r²SCAN's changes of energy in a larger supercell of 280 atoms", "program": "Our DFT code, after the semilocal runs in VASP 6.6.1, with our own scripts for the search, the relaxations and the size correction", "known_error": "As it's run here, against 33 measured levels of 4d and 5d metals on a site (21 in Si or Ge), this method was 0.12 eV off on average, or 10% of the gap (32% at worst), and mostly too high, where guessing mid-gap is 26% off. Any that it didn't find in the gap (6) count as at its edge. That passed our mark. The tests of the method as it's run here weren't blind: the calculation, and our rules for which values count, were refined after results on those cases had been seen, though nothing was fitted to them."}, "values": {"host_band_gap_eV": 3.31, "stable_charges": [2, 1, 0], "further_charges_may_be_stable": true, "transition_levels": [{"charges": "+2/+1", "above_valence_band_eV": 2.67, "below_conduction_band_eV": 0.64}, {"charges": "+1/0", "above_valence_band_eV": null, "below_conduction_band_eV": null}], "capture_of_a_carrier": {"charge_before": 1, "captures": "hole", "zero_phonon_line_eV": 2.67, "relaxation_energy_eV": 1.01, "mean_phonon_energy_meV": 73, "huang_rhys_factor": 13.9, "classical_barrier_to_nonradiative_capture_eV": 0.68, "emission_peak_if_radiative_eV": 1.66, "emission_width_at_300_K_eV": 0.68}}}, "DD-RSH-CAM": {"method": {"name": "DD-RSH-CAM supercell at one k-point, with the atoms relaxed from where r²SCAN left them after a search in PBEsol, and corrected for its size, with r²SCAN's changes of energy in a larger supercell of 280 atoms", "program": "Our DFT code, after the semilocal runs in VASP 6.6.1, with our own scripts for the search, the relaxations and the size correction", "known_error": "As it's run here, against 31 measured levels of 4d and 5d metals on a site (21 in Si or Ge), this method was 0.17 eV off on average, or 13% of the gap (32% at worst), and mostly too high, where guessing mid-gap is 25% off. Any that it didn't find in the gap (6) count as at its edge. That passed our mark. It gave no value for 2 more. The tests of the method as it's run here weren't blind: the calculation, and our rules for which values count, were refined after results on those cases had been seen, though nothing was fitted to them."}, "values": {"host_band_gap_eV": 4.78, "stable_charges": [2, 1, 0], "further_charges_may_be_stable": true, "transition_levels": [{"charges": "+2/+1", "above_valence_band_eV": 3.58, "below_conduction_band_eV": 1.2}, {"charges": "+1/0", "above_valence_band_eV": null, "below_conduction_band_eV": null}], "capture_of_a_carrier": {"charge_before": 1, "captures": "hole", "zero_phonon_line_eV": 3.58, "relaxation_energy_eV": 1.14, "mean_phonon_energy_meV": 76, "huang_rhys_factor": 15.1, "classical_barrier_to_nonradiative_capture_eV": 1.3, "emission_peak_if_radiative_eV": 2.43, "emission_width_at_300_K_eV": 0.73}}}}, "formation_energy_from_the_elements_in_mid_gap": {"about": "The guest comes from its element at 0 K, and any atom that it replaces returns to its own, so no compound limits their chemical potentials. The Fermi level is in the middle of HSE06's gap, and each method has its own lowest charge there. The elements have r²SCAN's structures and magnetic orders in each method, but for weak moments and moves worth under 0.05 eV, and any change that r²SCAN found in a larger supercell is added in each. Unless it's noted otherwise, the r²SCAN and rev-vdW-DF2 values are VASP's, shifted by our DFT code's difference from it on single points in r²SCAN. The HSE06 value comes from the same code and supercells as its levels, with no dispersion forces. The rev-vdW-DF2 value comes from single points in VASP on r²SCAN's structures and spins, at each charge within 0.5 eV of the lowest in r²SCAN. HSE06's and rev-vdW-DF2's formation energies haven't been checked against measurements. HSE06's value rests on elemental W, and a hybrid is poorly suited to a metal with partly filled d bands. The shift of VASP's values is 0.37 eV downwards.", "r²SCAN": {"program": "VASP, shifted towards our DFT code", "charge": 2, "energy_eV": -2.53}, "HSE06": {"program": "our DFT code", "charge": 2, "energy_eV": -2.43, "by_charge_with_fermi_level_at_valence_band_top_eV": {"+2": -5.74, "+1": -3.06}}, "rev-vdW-DF2": {"program": "VASP, shifted towards our DFT code", "charge": 2, "energy_eV": -2.63}, "agreement": {"on_the_sign": "they agree", "spread_eV": 0.2, "spread_as_percent_of_the_mean_size": 8}}, "explaining_quantities": {"about": "These are for the first supercell, and the charges that came out stable, except those whose energy is only an estimate. Each functional relaxes from the last one's structure, and stops once it's predicted to gain under 8 meV more (16 in r²SCAN, after its first step), so distances may be a few hundredths of an Å off its own minimum, or still the last one's. One k-point can split bonds that should be equal, by as much as 6% for a soft centre in a narrow gap, and so a splitting of that size doesn't show a real distortion. A guest's move off its site may be false too. Orbitals are Kohn–Sham ones at the supercell's one k-point, which misses the band edges, and count from that functional's own valence-band top with no correction for the cell's charge, so they aren't transition levels. The nearest atoms needn't all be bonded.", "host_band_edges_on_r²SCAN's_structure_with_the_mean_potentials_aligned": {"r²SCAN": {"valence_band_top_eV": 0.0, "conduction_band_bottom_eV": 2.01}, "HSE06": {"valence_band_top_eV": -0.96, "conduction_band_bottom_eV": 2.31}}, "host_static_permittivity_in_r²SCAN_principal_values": [10.9, 10.9, 10.9], "r²SCAN": {"moments_and_shares": "within VASP's atomic spheres", "nearest_atoms_of_the_replaced_atom_Å": {"O": [2.04, 2.04, 2.08, 2.08, 2.11, 2.11]}, "by_charge": {"+2": {"nearest_atoms_Å": {"O": [1.84, 1.85, 1.94, 1.94, 2.07, 2.07]}, "guest_off_its_site_Å": 0.08, "largest_move_of_a_host_atom_Å": 0.2, "the_cell's_moment_μB": 0, "highest_filled_orbital": {"eV": -0.08, "percent_on_the_guest": 0}, "lowest_empty_orbital": {"eV": 2.25, "percent_on_the_guest": 69}}, "+1": {"nearest_atoms_Å": {"O": [1.85, 1.94, 1.98, 2.03, 2.07, 2.07]}, "guest_off_its_site_Å": 0.07, "largest_move_of_a_host_atom_Å": 0.2, "percent_of_the_trapped_carrier_on_the_guest": 71}}}, "HSE06": {"moments_and_shares": "Hirshfeld's and Voronoi's, in our DFT code", "nearest_atoms_of_the_replaced_atom_Å": {"O": [2.03, 2.03, 2.07, 2.07, 2.1, 2.1]}, "by_charge": {"+2": {"nearest_atoms_Å": {"O": [1.82, 1.82, 1.92, 1.92, 2.06, 2.06]}, "guest_off_its_site_Å": 0.1, "largest_move_of_a_host_atom_Å": 0.2, "the_cell's_moment_μB": 0, "highest_filled_orbital": {"eV": -0.06, "percent_on_the_guest": 0}, "lowest_empty_orbital": {"eV": 3.81, "percent_on_the_guest": 48}}, "+1": {"nearest_atoms_Å": {"O": [1.84, 1.95, 1.98, 2.03, 2.06, 2.06]}, "guest_off_its_site_Å": 0.06, "largest_move_of_a_host_atom_Å": 0.2, "the_cell's_moment_μB": 1, "moment_on_the_guest_μB": 0.75, "highest_filled_orbital": {"eV": 2.28, "percent_on_the_guest": 56}, "lowest_empty_orbital": {"eV": 4.02, "percent_on_the_guest": 1}}}}, "DD-RSH-CAM": {"moments_and_shares": "Hirshfeld's and Voronoi's, in our DFT code", "nearest_atoms_of_the_replaced_atom_Å": {"O": [2.01, 2.02, 2.06, 2.06, 2.09, 2.09]}, "by_charge": {"+2": {"nearest_atoms_Å": {"O": [1.81, 1.81, 1.91, 1.91, 2.05, 2.05]}, "guest_off_its_site_Å": 0.09, "largest_move_of_a_host_atom_Å": 0.2, "the_cell's_moment_μB": 0, "highest_filled_orbital": {"eV": -0.04, "percent_on_the_guest": 0}, "lowest_empty_orbital": {"eV": 5.38, "percent_on_the_guest": 35}}, "+1": {"nearest_atoms_Å": {"O": [1.83, 1.95, 1.97, 2.03, 2.04, 2.05]}, "guest_off_its_site_Å": 0.06, "largest_move_of_a_host_atom_Å": 0.19, "the_cell's_moment_μB": 1, "moment_on_the_guest_μB": 0.77, "highest_filled_orbital": {"eV": 2.48, "percent_on_the_guest": 57}, "lowest_empty_orbital": {"eV": 5.51, "percent_on_the_guest": 0}}}}}, "structure": {"host": {"relaxed_in": "r²SCAN", "relaxed_by": "our DFT code", "cell": {"a": 6.133, "c": 8.615}, "sites": [["Zn", "4a", 0, 0.225, 0], ["Zn", "4c", 0.2538, 0.2538, 0.375], ["Sn", "4b", 0.5, 0.2339, 0], ["O", "8d", 0.0103, 0.2554, 0.7561], ["O", "8d", 0.2574, 0.4776, 0.9901]], "starting_structure": "a calculated one from the Alexandria database"}, "defect_in_r²SCAN": {"supercell_vectors_Å": [[6.133, 6.133, -8.615], [6.133, -6.133, -8.615], [-6.133, 6.133, -8.615]], "the_16_nearest_atoms_from_the_guest_by_charge_Å": {"+2": [["O", -1.37, -1.23, 0.07], ["O", 1.37, -1.23, -0.08], ["O", 0.06, 0.25, 1.92], ["O", -0.05, 0.26, -1.92], ["O", 1.4, 1.52, 0.07], ["O", -1.41, 1.52, -0.08], ["Zn", -3.12, 0.09, 0.0], ["Zn", 3.13, 0.09, 0.0], ["Zn", -1.76, -1.38, -2.25], ["Zn", 1.76, -1.37, 2.26], ["Sn", 1.62, 1.75, 2.13], ["Sn", -1.62, 1.75, -2.13], ["Zn", -1.49, -3.02, 1.16], ["Zn", 1.5, -3.02, -1.16], ["O", -2.94, 0.2, -2.06], ["O", 2.95, 0.2, 2.06]], "+1": [["O", -1.32, -1.29, 0.1], ["O", 1.45, -1.29, 0.02], ["O", -0.04, 0.25, -1.97], ["O", 0.15, 0.21, 2.01], ["O", -1.38, 1.53, -0.07], ["O", 1.41, 1.51, 0.08], ["Zn", -3.06, 0.06, 0.01], ["Zn", 3.1, 0.0, 0.01], ["Zn", -1.68, -1.37, -2.22], ["Zn", 1.73, -1.37, 2.19], ["Sn", -1.58, 1.72, -2.13], ["Sn", 1.65, 1.69, 2.15], ["Zn", 1.54, -2.97, -1.1], ["Zn", -1.46, -3.04, 1.17], ["Zn", -1.48, 0.19, 3.24], ["O", -2.92, 0.18, -2.05]]}}}, "notes": {"on all the methods": ["Charges from +2 to 0 were calculated, in a supercell of 112 atoms whose images lie 12.2 Å apart. There, at one mean-value k-point, away from Γ, VASP relaxed 22 defect structures with PBEsol, and then, with r²SCAN, the best at each charge that the defect held. A relaxation stops, often at its first step in the second functional, once it is predicted to gain under 4 meV more in the first or 8 meV in the second (16 after its first step), and that gain is counted. One that runs out of steps may have up to 50 meV left. The size correction (after Kumagai and Oba) uses a static permittivity of 10.9. Of the structures in PBEsol, 8 began from random distortions, at charges of +2 and +1. Where PBEsol left other forms near the best there, the lowest few were relaxed in r²SCAN too. That stage found no clearly lower state that is counted.", "Only the nearest neighbours are listed, so longer bonds may be left out.", "Every value leaves out spin–orbit coupling, which in r²SCAN hardly changes the host's gap. It is strong in the 5d shell of W, so any level or spin that involves that shell is less sure.", "The host was relaxed with its symmetry kept. On a coarser k-mesh that both codes took, VASP's gap with the supercell's PAW files differs from our DFT code's in HSE06 by −0.052 eV (−1.6%), and in DD-RSH-CAM by −0.070 eV (−1.5%). The conduction-band bottom is set by our DFT code's gap, so depths below it from VASP's cells would change by as much against VASP's own.", "DD-RSH-CAM's share of exact exchange comes from the electronic permittivity in r²SCAN, and wasn't made self-consistent. Fitted to the screening in the random-phase approximation on r²SCAN's bands, its inverse range is 1.46 Å⁻¹.", "The search can still miss a lower structure. In 91 settled defects of a random sample, twelve further random starting structures at each charge that they held lowered the least energy at some Fermi level by over 0.1 eV in 11, in r²SCAN's first supercell. The median of those falls was 0.4 eV (17% of the gap), and the largest 1.9 eV. Counting unstable charges too, 27 of 424 states fell by over 0.1 eV. This record's values include no such further random structures.", "To scale any error here, 0.1 eV is 3.1% of this crystal's gap in HSE06. The tests and other runs of ours that the methods' notes cite mostly used earlier builds of the programs."], "on r²SCAN": ["Aligned by the mean electrostatic potential, HSE06's valence-band top lies 0.96 eV below r²SCAN's, and its conduction-band bottom 0.30 eV above r²SCAN's, whose gap is 2.01 eV with the supercell's settings. Unless it is said below, a deep level stays put while those edges move, so its depth changes by that edge's shift.", "With r²SCAN, VASP also relaxed the states that are stable or nearly so in a larger supercell, of 280 atoms whose images lie 16.2 Å apart, and corrected them likewise. That changed their energies by −0.01 eV at +2 and +0.01 eV at +1 with the electron trapped. The results include those changes, while the structures and the relaxation that follows a capture are the first cell's. Any other charge takes the change of the nearest one that was repeated without a trapped carrier. Counting from the valence-band top, the first cell alone gave (+2/+1) at 2.25 eV; (+1/0) not settled.", "At the level (+2/+1) the electron is localised on a single W (one with 6 O neighbours). Its energy is taken from the orbital that it fills, in the distorted cell with that orbital empty, since r²SCAN would spread it out, and moves with the conduction-band bottom from r²SCAN to HSE06. The level (+1/0) isn't given: a further electron may well be held like the one before it, but this method can't show how deeply. It isn't known whether the defect can turn negative.", "At a charge of +2, it has 6 O at 1.84 to 2.07 Å, where Sn had 6 O at 2.03 to 2.11 Å. At a charge of +1 the defect has the localised electron. 71% of its orbital is on one W, with 6% on one O nearby. The W's 6 bonds to O, of 1.84 to 2.07 Å, lengthen by between 0.00 and 0.10 Å.", "These energies put the crystal 7 meV per atom above its competing phases of other formulas, which is within the functional's error, so it is taken as level with them, which narrows the chemical potentials' range or fixes them.", "At a charge of +1 the defect can capture a hole from the valence-band top, which frees 2.27 eV. The atoms then move, by 2.1 amu^½ Å in mass-weighted distance, and give 0.80 eV to phonons, so the emission peaks at 1.48 eV. Of that relaxation, 0.29 eV is the correction for the cell's size, mostly for the ions' polarisation beyond it. The motion and its forces are only those within the cell. By the forces that set off that motion, the phonons' mean energy is 69 meV, and so the Huang–Rhys factor is 11. That makes the band 0.55 eV wide at half its height in the cold, and 0.59 eV at 300 K. The two states' parabolas cross 0.69 eV up, which is the classical barrier to capture without light. Any error in HSE06's gap passes into these energies. Stiff modes rule the phonons' mean energy, so the Huang–Rhys factor is a lower bound. This isn't the light of a transition within W's own d or f shells, which wasn't calculated. The hole is taken from its band's edge, though by this method it first traps itself in this crystal, by 0.42 eV, which would lower the zero-phonon line by as much. In our tests of an earlier version of this method in GaN, emission peaks were 0.15 to 0.9 eV too low, or 4 to 26% of its gap.", "Where W has a partly filled d or f shell, its levels are less sure, since r²SCAN misplaces such a shell.", "These further numbers aren't settled. A state at a charge of 0 isn't counted, since some of the charge is in a band. If it is counted, then by r²SCAN's own states, at +2, +1 and 0, without the trapped one, (+1/0) lies 0.56 eV inside the conduction band. A carrier in a wide orbital is counted from its band edge there, and moves with it from r²SCAN to HSE06. The energy of so spread an electron depends on the cell. At its one k-point, the perfect crystal's lowest empty level lies 0.71 eV above the conduction-band bottom.", "These numbers aren't settled, and are only for information. With the Fermi level at the valence-band top, the formation energy came out at 0.87 eV or less at a charge of 0. A bound isn't a run's energy, but that of the next charge with a weakly bound carrier added.", "O₂ is taken as no richer than at 1000 K and 1 bar, and all else is at 0 K. With the Fermi level less than 2.37 eV above the valence-band top its energy is below zero, so it would form until it had pushed the Fermi level back.", "HSE06 often makes so wide a gap too narrow, by a few tenths of an eV or, in the widest, by over 2 eV, so levels may lie further from one edge or both than is given, and one just inside the true gap may be missed. The edges' error also passes into the formation energies of charged states, and of those with a shallow or localised carrier.", "The chemical potentials rest on energies at 0 K in r²SCAN, by our DFT code, of the elements, the host and any competing phases, each relaxed within its symmetry and searched for lower magnetic states in small cells. Those phases were picked from lists of known and predicted crystals by earlier calculations and learned potentials' estimates, so one may have been missed. Unmeasured cells that seem to be only the host with a little of the guest weren't counted."], "on HSE06": ["Our DFT code then relaxed the perfect cell and three of the defect's structures in HSE06, on the same lattice. The perfect cell's atoms moved by up to 0.02 Å, which gained 0.13 eV, and the defect's structures were given the same moves beforehand. The valence-band top and the gap of 3.31 eV are HSE06's by our DFT code for the crystal's own cell, whose atoms were relaxed likewise, but on a k-mesh and with its symmetry kept. That widened the gap by 0.04 eV.", "At each structure's end our DFT code searched for a lower electronic state, with the net spin free. The atoms were held in that search, so it can miss a state that is lower only once they have moved. For the states that count it found none more than 0.03 eV lower.", "With r²SCAN, VASP also relaxed the states that are stable or nearly so in a larger supercell, of 280 atoms whose images lie 16.2 Å apart, and corrected them likewise. That changed their energies by −0.01 eV at +2 and +0.01 eV at +1. HSE06 wasn't run in that cell, and its energies at those charges are given the same changes. Any other charge takes the change of the nearest one that was repeated without a trapped carrier. Where its own electron is spread and not trapped, that state takes the change of the one without it.", "As the Fermi level rises through the gap, the defect's charge goes from +2 to +1, then 0. (+2/+1) lies 2.67 eV above the valence-band top and 0.64 eV below the conduction-band bottom. (+1/0) isn't settled: at a charge of 0, a further electron may well be held like the one before it, but this method can't show by how much. It isn't known whether the defect can turn negative.", "Counting from the valence-band top, the study from r²SCAN's energies, in HSE06's gap of 3.27 eV on r²SCAN's structure, has (+2/+1) at 2.27 eV; (+1/0) not settled. That study's energy at a charge of +1 isn't plain r²SCAN's, whose self-interaction tends to spread a carrier. The trapped electron's energy is taken from its orbital, as calculated in the same structure without that carrier.", "At a charge of +2, it has 6 O at 1.82 to 2.06 Å, where Sn had 6 O at 2.02 to 2.10 Å. At a charge of +1, with one unpaired electron and 75% of the atoms' spin on one W, it has 6 O at 1.84 to 2.06 Å, where Sn had 6 O at 2.02 to 2.10 Å.", "The defect's own relaxation in HSE06 gained 0.03 eV at +2 and 0.01 eV at +1. With self-interaction taken out, the study in r²SCAN traps an electron 1.00 eV from the conduction-band bottom, at a charge of +1. Methods can differ by half an eV or more on such a carrier, even on one structure.", "At a charge of +1 the defect can capture a hole from the valence-band top, which frees 2.67 eV. The atoms then move, by 2.3 amu^½ Å in mass-weighted distance, and give 1.01 eV to phonons, so the emission peaks at 1.66 eV. Of that relaxation, 0.31 eV is the correction for the cell's size, mostly for the ions' polarisation beyond it. The motion and its forces are only those within the cell. By the forces that set off that motion, the phonons' mean energy is 73 meV, and so the Huang–Rhys factor is 14. That makes the band 0.64 eV wide at half its height in the cold, and 0.68 eV at 300 K. The two states' parabolas cross 0.68 eV up, which is the classical barrier to capture without light. Any error in HSE06's gap passes into these energies. Stiff modes rule the phonons' mean energy, so the Huang–Rhys factor is a lower bound. This isn't the light of a transition within W's own d or f shells, which wasn't calculated. This hybrid's light, as it's calculated here, wasn't checked against measurement.", "Where W has a partly filled d or f shell, its levels are less sure, since its starting structures and spins come from semilocal functionals, and a hybrid too can misplace such a shell.", "HSE06 often makes so wide a gap too narrow, by a few tenths of an eV or, in the widest, by over 2 eV, so levels may lie further from one edge or both than is given, and one just inside the true gap may be missed."], "on DD-RSH-CAM": ["Our DFT code then relaxed the perfect cell and three of the defect's structures in DD-RSH-CAM, on the same lattice. The perfect cell's atoms moved by up to 0.04 Å, which gained 0.55 eV, and the defect's structures were given the same moves beforehand. The valence-band top and the gap of 4.78 eV are DD-RSH-CAM's by our DFT code for the crystal's own cell, whose atoms were relaxed likewise, but on a k-mesh and with its symmetry kept. That widened the gap by 0.08 eV. DD-RSH-CAM's share of exact exchange falls from 100% at short range to 24% at long range, which is the inverse of the crystal's electronic permittivity, and is half way between at 0.3 Å.", "At each structure's end our DFT code searched for a lower electronic state, with the net spin free. The atoms were held in that search, so it can miss a state that is lower only once they have moved. For the states that count it found none more than 0.03 eV lower.", "With r²SCAN, VASP also relaxed the states that are stable or nearly so in a larger supercell, of 280 atoms whose images lie 16.2 Å apart, and corrected them likewise. That changed their energies by −0.01 eV at +2 and +0.01 eV at +1. DD-RSH-CAM wasn't run in that cell, and its energies at those charges are given the same changes. Any other charge takes the change of the nearest one that was repeated without a trapped carrier. Where its own electron is spread and not trapped, that state takes the change of the one without it.", "As the Fermi level rises through the gap, the defect's charge goes from +2 to +1, then 0. (+2/+1) lies 3.58 eV above the valence-band top and 1.20 eV below the conduction-band bottom. (+1/0) isn't settled: at a charge of 0, a further electron may well be held like the one before it, but this method can't show by how much. It isn't known whether the defect can turn negative.", "Counting from the valence-band top, the study from r²SCAN's energies, in HSE06's gap of 3.3 eV, has (+2/+1) at 2.27 eV; (+1/0) not settled. That puts (+2/+1) 1.00 eV below HSE06's conduction-band bottom. That study's energy at a charge of +1 isn't plain r²SCAN's, whose self-interaction tends to spread a carrier. The trapped electron's energy is taken from its orbital, as calculated in the same structure without that carrier.", "At a charge of +2, it has 6 O at 1.81 to 2.05 Å, where Sn had 6 O at 2.01 to 2.09 Å. At a charge of +1, with one unpaired electron and 76% of the atoms' spin on one W, it has 6 O at 1.83 to 2.05 Å, where Sn had 6 O at 2.01 to 2.09 Å.", "The defect's own relaxation in DD-RSH-CAM gained 0.05 eV at +2 and 0.03 eV at +1. With self-interaction taken out, the study in r²SCAN traps an electron 1.00 eV from the conduction-band bottom, at a charge of +1. Methods can differ by half an eV or more on such a carrier, even on one structure.", "At a charge of +1 the defect can capture a hole from the valence-band top, which frees 3.58 eV. The atoms then move, by 2.3 amu^½ Å in mass-weighted distance, and give 1.14 eV to phonons, so the emission peaks at 2.43 eV. Of that relaxation, 0.33 eV is the correction for the cell's size, mostly for the ions' polarisation beyond it. The motion and its forces are only those within the cell. By the forces that set off that motion, the phonons' mean energy is 76 meV, and so the Huang–Rhys factor is 15. That makes the band 0.69 eV wide at half its height in the cold, and 0.73 eV at 300 K. The two states' parabolas cross 1.3 eV up, which is the classical barrier to capture without light. Any error in DD-RSH-CAM's gap passes into these energies. Stiff modes rule the phonons' mean energy, so the Huang–Rhys factor is a lower bound. This isn't the light of a transition within W's own d or f shells, which wasn't calculated. This hybrid's light, as it's calculated here, wasn't checked against measurement.", "Where W has a partly filled d or f shell, its levels are less sure, since its starting structures and spins come from semilocal functionals, and a hybrid too can misplace such a shell.", "In our tests on oxides of Zn, Cd or main-group metals, DD-RSH-CAM's gap was usually wider than the measured one, in nine of them by 0.7 eV on average. So this gap may be too wide, and levels may lie nearer one edge or both than is given."]}, "run_times": ["HSE06 single point, with a search for lower states, in our DFT code (112 atoms): 18 s on one H100.", "HSE06 relaxation, with a search for lower states, in our DFT code (112 atoms): 21 s on one H200.", "HSE06 band edges of the host in our DFT code (28 atoms): 30 s on 16 vCPUs (AMD EPYC).", "HSE06 relaxation of the host's own cell in our DFT code (28 atoms): 87 s on 8 vCPUs (AMD EPYC).", "HSE06 band edges of the host in our DFT code (28 atoms): 61 s on 8 vCPUs (AMD EPYC).", "HSE06 relaxation, with a search for lower states, in our DFT code, 3 runs (112 atoms): 717 to 1,742 s each on 16 vCPUs (AMD EPYC, Intel Xeon).", "DD-RSH-CAM single point, with a search for lower states, in our DFT code, 2 runs (112 atoms): 308 to 419 s each on 16 vCPUs (AMD EPYC).", "DD-RSH-CAM relaxation, with a search for lower states, in our DFT code, 4 runs (112 atoms): 544 to 7,355 s each on 16 vCPUs (AMD EPYC, Intel Xeon).", "DD-RSH-CAM band edges of the host in our DFT code (28 atoms): 41 s on 16 vCPUs (AMD EPYC).", "DD-RSH-CAM relaxation of the host's own cell in our DFT code (28 atoms): 169 s on 8 vCPUs (Intel Xeon).", "DD-RSH-CAM band edges of the host in our DFT code (28 atoms): 123 s on 8 vCPUs (AMD EPYC).", "HSE06 single point, with a search for lower states, in our DFT code (112 atoms): 479 s on 16 vCPUs (Intel Xeon).", "HSE06 single point of a reference in our DFT code, 2 runs (1 to 2 atoms): 19 to 22 s each on 8 vCPUs (AMD EPYC).", "r²SCAN single point, with a search for lower states, in our DFT code, 3 runs (112 atoms): 63 to 151 s each on 16 vCPUs (Intel Xeon).", "r²SCAN single point of a reference in our DFT code, 2 runs (1 to 2 atoms): 3 to 4 s each on 8 vCPUs (AMD EPYC)."]}